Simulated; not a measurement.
{"formula": "KNaLiPS4", "space_group": "I-4", "property": "spin–orbit splittings at the band edges", "method": {"name": "r²SCAN with spin–orbit coupling", "program": "dft", "known_error": "In our tests on 11 semiconductors with no atom heavier than tellurium, r²SCAN's split-off energies were typically 5% under the measured ones (in Carrier and Wei, arXiv:cond-mat/0403409), while its gaps are usually too narrow, and its spin splittings have had only one test against measurement (Sakano et al., arXiv:1205.3005)."}, "notes": ["The bands, and so the gap, were made self-consistent with spin–orbit coupling, with no atom moved.", "Coordinates of k are in the reciprocal axes of the conventional cell.", "The remaining notes are on the crystal's structure and ground state.", "The gap in r²SCAN is typically 20 to 30% too narrow, by our tests."], "values": {"r²SCAN_gap_without_the_coupling_eV": 3.07, "r²SCAN_gap_with_the_coupling_eV": 3.05, "valence_top_at": "zone-boundary point k = (0, 0, 1)", "conduction_bottom_at": "zone-boundary point k = (0, 0, 1)", "valence_spin_splitting_meV": 0, "valence_spin_splitting_coefficient_α_eV_Å": "under 0.05", "conduction_spin_splitting_meV": 0, "conduction_spin_splitting_coefficient_α_eV_Å": "under 0.05"}, "structure": {"cell": {"a": 6.727, "c": 8.096}, "sites": [["K", "2a", 0, 0, 0], ["Na", "2c", 0, 0.5, 0.25], ["Li", "2d", 0, 0.5, 0.75], ["P", "2b", 0, 0, 0.5], ["S", "8g", 0.1586, 0.1969, 0.6421]], "relaxed_in": "r²SCAN", "starting_structure": "a calculated one from the Open Quantum Materials Database"}, "ground_state": {"method": "r²SCAN", "program": "dft", "energy_above_hull_meV_per_atom": 0, "magnetic_order": "none"}, "notes_on_the_results": {"notes": ["Without the coupling, the valence edge at the zone-boundary point k = (0, 0, 1) has three levels within 51 meV. With it, the second pair of levels there lies 17 meV lower than the first, and the third 73 meV lower. The closest fit to one threefold level has a split-off energy of 42 meV. That doesn't count as a value, since unrelated levels can fit so small an energy by chance.", "Without the coupling, the conduction edge isn't a threefold level that lies clear of the other bands, so it gets no split-off energy.", "Spins at the valence edge: the band's two branches lie within 1 meV of each other. Near the zone-boundary point k = (0, 0, 1) they have no splitting that is linear in k, or one with a coefficient under 0.05 eV Å. The fit gives about 0.008, which is too small to be resolved here.", "Spins at the conduction edge: the band's two branches lie within 1 meV of each other. Near the zone-boundary point k = (0, 0, 1) they have no splitting that is linear in k, or one with a coefficient under 0.05 eV Å."]}, "run_times": {"this_property": ["r²SCAN+SOC single point with band energies (8 atoms, 4×4×4 k-mesh, with a search for the band edges over many further k-points): 14 s on 16 vCPUs (Intel Xeon)."]}}